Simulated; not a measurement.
{"series": "β-hydride elimination, as the crystal changes (reaction: PHC(CH₃)₃* → PH₂* + CH₂C(CH₃)₂(g); face: (001)-2×1; cover of the other sites: H; site: the two atoms of one dimer; other atom's group: H)", "what_changes": "the crystal", "about": "These values are gathered from the members' own records, and the series may have further members that aren't given here. A pair of members is compared in the methods that have both. The methods disagree on it if two put it in opposite orders, each by more than any stated margin, and it's otherwise too close to tell if one is within that margin. Signs are counted likewise. A percentage is null where the mean size is within the margin. Agreement between methods doesn't show that they're right.", "quantities": [{"quantity": "the barrier from the lowest earlier minimum on the surface to the saddle, in eV", "methods_and_checks": ["Plane-wave PAW DFT on slabs in the DFT code, with no zero-point terms. A learned potential proposed the structures, r²SCAN+rVV10 converged them, and any other method is a single point on those. Too few measurements were found to check this sort of step. Against 2 barriers to ethylene's leaving from ethyl groups on Si(001), with and without Ge, with zero-point terms added and the lowest of our mechanisms for each, r²SCAN+rVV10 was off by 0.06 eV on average (3% of their mean size), and too high in 1. On the same structures the error was 0.17 eV (9%) in HSE06-D3(BJ), 0.16 eV (8%) in rev-vdW-DF2, 0.59 eV (31%) in RPBE. Both references rest on desorption peaks with an assumed prefactor, and are uncertain by about 15%. RPBE has no dispersion term, so can put a state that dispersion binds, as it does a large adsorbed molecule, far too high. The methods' agreement is therefore also counted without it. A value “on a cluster” is a hybrid's on the slab, corrected to the named method on a cluster that is cut from it, and so isn't independent of that hybrid's."], "members": [{"member": "Ge, at the two atoms of one dimer (Ge–PHC(CH₃)₃ and Ge–H)", "note": "Its own record lists a doubt.", "r²SCAN+rVV10": 2.57, "HSE06-D3(BJ)": 2.76, "rev-vdW-DF2": 2.45, "RPBE": 2.1}, {"member": "Si, at the two atoms of one dimer (Si–PHC(CH₃)₃ and Si–H)", "note": "Its own record lists a doubt.", "r²SCAN+rVV10": 2.45, "HSE06-D3(BJ)": 2.68, "rev-vdW-DF2": 2.3, "RPBE": 1.85, "ωB97M-V": 3.07}], "agreement": {"margin": 0.03, "all methods but RPBE": {"on_each_member's_sign": {"agree": 2, "disagree": 0}, "on_each_pair's_order": {"agree": 1, "disagree": 0}}, "all methods": {"on_each_member's_sign": {"agree": 2, "disagree": 0}, "on_each_pair's_order": {"agree": 1, "disagree": 0}}, "HSE06-D3(BJ) against r²SCAN+rVV10": {"on_each_member's_sign": {"agree": 2, "disagree": 0}, "on_each_pair's_order": {"agree": 1, "disagree": 0}, "mean_difference": 0.21, "mean_absolute_difference_as_percent_of_the_mean_size": 8.4, "mean_absolute_difference_in_changes_between_members_as_percent_of_their_mean_size": 33.3}, "rev-vdW-DF2 against r²SCAN+rVV10": {"on_each_member's_sign": {"agree": 2, "disagree": 0}, "on_each_pair's_order": {"agree": 1, "disagree": 0}, "mean_difference": -0.135, "mean_absolute_difference_as_percent_of_the_mean_size": 5.4, "mean_absolute_difference_in_changes_between_members_as_percent_of_their_mean_size": 25.0}, "RPBE against r²SCAN+rVV10": {"on_each_member's_sign": {"agree": 2, "disagree": 0}, "on_each_pair's_order": {"agree": 1, "disagree": 0}, "mean_difference": -0.535, "mean_absolute_difference_as_percent_of_the_mean_size": 21.3, "mean_absolute_difference_in_changes_between_members_as_percent_of_their_mean_size": 108.3}}}, {"quantity": "the largest rise on the whole way from the reactants to the products, any desorption included, in eV", "methods_and_checks": ["Plane-wave PAW DFT on slabs in the DFT code, with no zero-point terms. A learned potential proposed the structures, r²SCAN+rVV10 converged them, and any other method is a single point on those. Too few measurements were found to check this sort of step. Against 2 barriers to ethylene's leaving from ethyl groups on Si(001), with and without Ge, with zero-point terms added and the lowest of our mechanisms for each, r²SCAN+rVV10 was off by 0.06 eV on average (3% of their mean size), and too high in 1. On the same structures the error was 0.17 eV (9%) in HSE06-D3(BJ), 0.16 eV (8%) in rev-vdW-DF2, 0.59 eV (31%) in RPBE. Both references rest on desorption peaks with an assumed prefactor, and are uncertain by about 15%. RPBE has no dispersion term, so can put a state that dispersion binds, as it does a large adsorbed molecule, far too high. The methods' agreement is therefore also counted without it. A value “on a cluster” is a hybrid's on the slab, corrected to the named method on a cluster that is cut from it, and so isn't independent of that hybrid's."], "members": [{"member": "Ge, at the two atoms of one dimer (Ge–PHC(CH₃)₃ and Ge–H)", "note": "Its own record lists a doubt.", "r²SCAN+rVV10": 2.57, "HSE06-D3(BJ)": 2.76, "rev-vdW-DF2": 2.45, "RPBE": 2.1}, {"member": "Si, at the two atoms of one dimer (Si–PHC(CH₃)₃ and Si–H)", "note": "Its own record lists a doubt.", "r²SCAN+rVV10": 2.45, "HSE06-D3(BJ)": 2.68, "rev-vdW-DF2": 2.3, "RPBE": 1.85, "ωB97M-V": 3.07}], "agreement": {"margin": 0.03, "all methods but RPBE": {"on_each_member's_sign": {"agree": 2, "disagree": 0}, "on_each_pair's_order": {"agree": 1, "disagree": 0}}, "all methods": {"on_each_member's_sign": {"agree": 2, "disagree": 0}, "on_each_pair's_order": {"agree": 1, "disagree": 0}}, "HSE06-D3(BJ) against r²SCAN+rVV10": {"on_each_member's_sign": {"agree": 2, "disagree": 0}, "on_each_pair's_order": {"agree": 1, "disagree": 0}, "mean_difference": 0.21, "mean_absolute_difference_as_percent_of_the_mean_size": 8.4, "mean_absolute_difference_in_changes_between_members_as_percent_of_their_mean_size": 33.3}, "rev-vdW-DF2 against r²SCAN+rVV10": {"on_each_member's_sign": {"agree": 2, "disagree": 0}, "on_each_pair's_order": {"agree": 1, "disagree": 0}, "mean_difference": -0.135, "mean_absolute_difference_as_percent_of_the_mean_size": 5.4, "mean_absolute_difference_in_changes_between_members_as_percent_of_their_mean_size": 25.0}, "RPBE against r²SCAN+rVV10": {"on_each_member's_sign": {"agree": 2, "disagree": 0}, "on_each_pair's_order": {"agree": 1, "disagree": 0}, "mean_difference": -0.535, "mean_absolute_difference_as_percent_of_the_mean_size": 21.3, "mean_absolute_difference_in_changes_between_members_as_percent_of_their_mean_size": 108.3}}}, {"quantity": "the reaction energy, in eV", "methods_and_checks": ["Plane-wave PAW DFT on slabs in the DFT code, with no zero-point terms. A learned potential proposed the structures, r²SCAN+rVV10 converged them, and any other method is a single point on those. Too few measurements were found to check this sort of step. Against 2 barriers to ethylene's leaving from ethyl groups on Si(001), with and without Ge, with zero-point terms added and the lowest of our mechanisms for each, r²SCAN+rVV10 was off by 0.06 eV on average (3% of their mean size), and too high in 1. On the same structures the error was 0.17 eV (9%) in HSE06-D3(BJ), 0.16 eV (8%) in rev-vdW-DF2, 0.59 eV (31%) in RPBE. Both references rest on desorption peaks with an assumed prefactor, and are uncertain by about 15%. RPBE has no dispersion term, so can put a state that dispersion binds, as it does a large adsorbed molecule, far too high. The methods' agreement is therefore also counted without it. A value “on a cluster” is a hybrid's on the slab, corrected to the named method on a cluster that is cut from it, and so isn't independent of that hybrid's."], "members": [{"member": "Ge, at the two atoms of one dimer (Ge–PHC(CH₃)₃ and Ge–H)", "note": "Its own record lists a doubt.", "r²SCAN+rVV10": 1.24, "CCSD(T) on a cluster": 1.26, "HSE06-D3(BJ)": 1.32, "rev-vdW-DF2": 1.12, "RPBE": 0.26, "ωB97M-V on a cluster": 1.25}, {"member": "Si, at the two atoms of one dimer (Si–PHC(CH₃)₃ and Si–H)", "note": "Its own record lists a doubt.", "r²SCAN+rVV10": 1.18, "CCSD(T) on a cluster": 1.22, "HSE06-D3(BJ)": 1.26, "rev-vdW-DF2": 1.09, "RPBE": 0.21, "ωB97M-V": 1.22}], "agreement": {"margin": 0.03, "all methods but CCSD(T) on a cluster and RPBE and ωB97M-V on a cluster": {"on_each_member's_sign": {"agree": 2, "disagree": 0}, "on_each_pair's_order": {"agree": 0, "disagree": 0, "too_close_to_tell": 1}}, "all methods": {"on_each_member's_sign": {"agree": 2, "disagree": 0}, "on_each_pair's_order": {"agree": 0, "disagree": 0, "too_close_to_tell": 1}}, "HSE06-D3(BJ) against r²SCAN+rVV10": {"on_each_member's_sign": {"agree": 2, "disagree": 0}, "on_each_pair's_order": {"agree": 1, "disagree": 0}, "mean_difference": 0.08, "mean_absolute_difference_as_percent_of_the_mean_size": 6.6, "mean_absolute_difference_in_changes_between_members_as_percent_of_their_mean_size": 0.0}, "rev-vdW-DF2 against r²SCAN+rVV10": {"on_each_member's_sign": {"agree": 2, "disagree": 0}, "on_each_pair's_order": {"agree": 0, "disagree": 0, "too_close_to_tell": 1}, "mean_difference": -0.105, "mean_absolute_difference_as_percent_of_the_mean_size": 8.7, "mean_absolute_difference_in_changes_between_members_as_percent_of_their_mean_size": 50.0}, "CCSD(T) on a cluster against r²SCAN+rVV10": {"on_each_member's_sign": {"agree": 2, "disagree": 0}, "on_each_pair's_order": {"agree": 1, "disagree": 0}, "mean_difference": 0.03, "mean_absolute_difference_as_percent_of_the_mean_size": 2.5, "mean_absolute_difference_in_changes_between_members_as_percent_of_their_mean_size": 33.3}, "RPBE against r²SCAN+rVV10": {"on_each_member's_sign": {"agree": 2, "disagree": 0}, "on_each_pair's_order": {"agree": 1, "disagree": 0}, "mean_difference": -0.975, "mean_absolute_difference_as_percent_of_the_mean_size": 80.6, "mean_absolute_difference_in_changes_between_members_as_percent_of_their_mean_size": 16.7}}}]}